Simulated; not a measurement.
{"formula": "LiNb3O8", "space_group": "Cm", "property": "Pockels effect", "method": {"name": "r²SCAN perturbation theory for χ⁽²⁾, the Raman tensors, the Born charges and the vibrations at Γ, in a clamped cell at 0 K and at low optical frequency", "program": "The DFT code, with our own scripts for combining those by Veithen, Gonze and Ghosez's formula", "known_error": "In our tests on ten bulk crystals with gaps over 1.5 eV in r²SCAN, a main entry was typically 16% from the measured one and 0.6 to 1.3 times it, but three or four times off against films of AlN and GaN, and other entries were rougher."}, "notes": ["r is in Voigt's notation, with x along a, y along b and z normal to both. Symmetry gives the entries that aren't listed, and all change sign in the inverted crystal.", "Each largest value is over all polarisations of the light and directions of the field. The field's sense, which isn't given, is the one that makes r positive, and its parts' signs follow that.", "A field E changes the refractive index n by −n³rE/2.", "The electrons' and the ions' parts are given for the six largest entries only.", "The remaining notes are on the crystal's structure and ground state.", "The gap in r²SCAN is typically 20 to 30% too narrow, by our tests."], "values": {"largest_r_pm_per_V": 13.2, "largest_n3r_pm_per_V": 126, "largest_n3r_over_the_permittivity_along_the_field_pm_per_V": 3.31, "of_the_largest_r": {"light_polarised": "at θ = 73° from z and φ = 132° from x", "field": "at θ = 80° from z and φ = 99° from x", "electrons_part_pm_per_V": 0.77, "ions_part_pm_per_V": 12.4, "clamped_permittivity_along_the_field": 40.0, "vibrations_that_give_most": [{"frequency_cm-1": 205, "part_pm_per_V": 6.75, "kinetic_energy": "84% on O and 12% on Nb"}, {"frequency_cm-1": 135, "part_pm_per_V": 3.02, "kinetic_energy": "93% on Nb"}]}, "of_the_largest_n3r_over_the_permittivity": {"light_polarised": "at θ = 66° from z and φ = 127° from x", "field": "at θ = 54° from z and φ = 106° from x", "refractive_index": 2.134, "r_pm_per_V": 11.8, "electrons_part_pm_per_V": 0.65, "ions_part_pm_per_V": 11.1, "clamped_permittivity_along_the_field": 34.5, "vibrations_that_give_most": [{"frequency_cm-1": 205, "part_pm_per_V": 5.55, "kinetic_energy": "84% on O and 12% on Nb"}, {"frequency_cm-1": 135, "part_pm_per_V": 2.17, "kinetic_energy": "93% on Nb"}]}, "r_pm_per_V": {"r62": -11.7, "r42": 5.34, "r11": -4.09, "r33": 4.08, "r51": -2.72, "r21": -2.58, "r53": -2.39, "r23": 2.19, "r31": -1.67, "r13": -0.36}, "electrons_parts_pm_per_V": {"r62": -0.65, "r42": 0.24, "r11": -0.98, "r33": -0.31, "r51": -0.22, "r21": -0.56}, "ions_parts_pm_per_V": {"r62": -11.0, "r42": 5.1, "r11": -3.11, "r33": 4.39, "r51": -2.5, "r21": -2.02}, "refractive_indices_for_light_polarised": {"at θ = 88° from z and φ = 0° from x": 2.031, "at θ = 2° from z and φ = 180° from x": 2.155, "along b": 2.188}}, "structure": {"cell": {"a": 12.977, "b": 3.835, "c": 6.747, "beta": 107.84}, "sites": [["Li", "2a", 0, 0, 0], ["Nb", "2a", 0.0806, 0, 0.5609], ["Nb", "2a", 0.2819, 0, 0.0128], ["Nb", "2a", 0.3826, 0, 0.6104], ["O", "2a", 0.0473, 0, 0.2917], ["O", "2a", 0.1336, 0, 0.9101], ["O", "2a", 0.2365, 0, 0.6327], ["O", "2a", 0.3168, 0, 0.3038], ["O", "2a", 0.4239, 0, 0.9029], ["O", "2a", 0.5433, 0, 0.5917], ["O", "2a", 0.8038, 0, 0.9876], ["O", "2a", 0.9201, 0, 0.6017]], "relaxed_in": "r²SCAN", "starting_structure": "a calculated one from the Alexandria database"}, "ground_state": {"method": "r²SCAN", "program": "dft", "energy_above_hull_meV_per_atom": 63, "magnetic_order": "none"}, "notes_on_the_results": {"notes": ["The electrons' response keeps r²SCAN's own gap, which is about 2.8 eV on its k-mesh, though a mesh can miss the band edges. The cell is clamped, as above its acoustic resonances, so the part that a piezoelectric strain adds is left out.", "The product n³r is largest for about the same light and field as r.", "The remaining notes are on the crystal's structure and ground state.", "The crystal lies 63 meV per atom above another structure of this formula, a measured one (COD 9015591) in space group P2_1/c."]}, "run_times": {"this_property": ["r²SCAN DFPT Raman tensors and χ⁽²⁾ with their ground state (12 atoms, 144 k-points, further k-points of its own for the field's response): 61 s on 16 vCPUs (Intel Xeon).", "r²SCAN DFPT Γ-point phonons, permittivity and Born charges with their ground state (12 atoms, 108 k-points, further k-points of its own for the field's response): 56 s on 16 vCPUs (Intel Xeon).", "Together these used 31 vCPU-minutes."]}}